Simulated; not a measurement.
{"material": "amorphous Zr₅₁Si₂₉N₂₀", "nominal_atomic_percent": {"N": 20.0, "Si": 29.0, "Zr": 51.0}, "how_its_cells_were_made": "The learned potential PET-MAD-S 1.6 cooled 6 melts of about 100 atoms (starting temperature 3200 to 3800 K) at 70 to 83 K/ps, with its pressure corrected to DFT's, to 45% of their starting temperature, and then to 300 K in a few ps. VASP, in r²SCAN at one k-point, without spin, then relaxed each glass's atoms and volume at 0 K. Springs keep nitrogen atoms from pairing while a cell is hot, so a real melt might lose that nitrogen as gas. So fast a quench leaves more disorder than a real glass has, and the composition may really crystallise or unmix. A quench can leave far fewer Si–N bonds than a sputtered film has.", "cells": 6, "density": {"method": "The volume that VASP's r²SCAN gave after the learned potential's quench.", "known_error": "Against 31 measured amorphous metals it was 3% high on average, and its root-mean-square error in a change was 9%.", "g_per_cm3": 5.66}, "resistivity": {"method": "Calculated by the Kubo–Greenwood formula, in r²SCAN without spin, by our plane-wave PAW DFT code, at 500 eV on a shifted 3×3×3 mesh. The formula's delta function is broadened to a half-width of 0.1 eV at 1/e of its height. The cells' conductivities are averaged over the axes and then over the cells. The structure is VASP's relaxed one, with no thermal motion, so the temperature enters only by the Fermi function. Spin–orbit coupling, localisation beyond the cell, and a real sample's impurities, voids and surfaces are left out.", "known_error": "It narrowly missed our bar on 93 measured amorphous metals with under 40% of Mn, Fe and Co. It was about 10% low on average, and the root-mean-square error of the logarithm was 26% (32% among films), against 53% for one constant. By a split made afterwards, the 71 that are based on transition metals give 21% against 28%, with 83% of clearly different pairs in the right order, where our bar is 85%. All ten that measure over 300 µΩ cm came out at 0.4 to 0.7 of that. Only one of the 93 held nitrogen, and none was a boride or phosphide of an early transition metal.", "numerical_tests": "In tests on other cells, a 4×4×4 mesh moved seven resistivities by −2 to +7%. In PBEsol, 200 atoms moved three glasses' by about 1%, and raised a better conductor's by 19%. Our own sum on VASP's matrix elements agreed within 3% in three cells, in r²SCAN and PBEsol.", "cautions": ["Some of these results are doubtful; see the notes after them."], "at_300_k_microohm_cm": 250.0, "its_standard_error_over_the_cells": 4.0, "by_cell_microohm_cm": {"1": 265.0, "2": 238.0, "3": 254.0, "4": 253.0, "5": 250.0, "6": 240.0}, "at_other_broadenings_microohm_cm": {"0.05 eV": 284.0, "0.2 eV": 242.0, "0.4 eV": 231.0}, "notes_on_the_results": {"cautions": ["In cells 1, 2, 3 and 5, the program found no broadening at which the conductivity is level at 300 K.", "The ten checked alloys that were calculated at over 200 µΩ cm came out at 0.5 to 1.4 of their measured values, and mostly too low."]}}, "thermal_conductivity": {"method": "The electrons' part is from the same Kubo–Greenwood sums, in r²SCAN without spin, by our plane-wave PAW DFT code. The vibrations' part is by the harmonic theory of Allen and Feldman, in r²SCAN without spin, by our plane-wave PAW DFT code. That relaxed the atoms of cells 1 and 2 again, and found the force constants by perturbation theory, at 500 eV and Γ with the levels smeared by 0.2 eV. They were interpolated to 4×4×4 wavevectors, and the theory's delta function was given a standard deviation of 0.74 meV. The structure is frozen at every temperature. Anharmonicity and the long free paths of sound waves are left out.", "known_error": "It failed our check on 17 totals from laboratories, with a root-mean-square error of the logarithm of 44%, against 42% for a guess from one resistivity for all. Without one paper's three Fe–Sn films, whose values are indirect, those are 27 and 39%. By a split made afterwards, the seven non-magnetic ones, all bulk glasses of Zr or Pd, give 9 and 15%, but are too few to judge by. The electrons' part has the resistivity's error. In five non-magnetic glasses the vibrations' part was 0.4 to 0.8 of what the measured total leaves after the Wiedemann–Franz law. Only room temperature was compared.", "cautions": ["Some of these results are doubtful; see the notes after them."], "total_at_300_k_w_per_m_k": 3.45, "electrons_part_at_300_k_w_per_m_k": 2.91, "their_lorenz_number_v2_per_k2": 2.42e-08, "vibrations_part_at_300_k_w_per_m_k": 0.53, "total_by_temperature_w_per_m_k": {"100 K": 1.37, "150 K": 1.93, "200 K": 2.45, "250 K": 2.95, "300 K": 3.45, "400 K": 4.43, "500 K": 5.42, "600 K": 6.44}, "notes_on_the_results": {"cautions": ["In cell 2, some interpolated modes away from Γ are imaginary, and are left out."]}}, "thermopower": {"method": "The same Kubo–Greenwood sums, in r²SCAN without spin, by our plane-wave PAW DFT code.", "known_error": "It isn't converged in the mesh or the broadening, and halving or doubling that flipped its sign in about a third of 270 alloys. In three papers' nine glasses, eight of them based on Ca or Ga, its sign was right, and its root-mean-square error was 4 µV/K, against 6 for guessing zero. It didn't follow their changes with composition.", "at_300_k_microvolt_per_k": -3.2, "its_standard_error_over_the_cells": 2.0, "at_other_broadenings_microvolt_per_k": {"0.05 eV": -9.0, "0.2 eV": -0.7}}, "density_of_states": {"method": "Our sums over the same levels, in r²SCAN without spin, by our plane-wave PAW DFT code, each broadened by exp(−x²/s²) with s = 0.15 eV, and counting both spins.", "known_error": "It wasn't checked against measurements. A measured Sommerfeld coefficient is larger than the bare one, by the electrons' coupling to vibrations and spins.", "at_the_fermi_level_per_ev_and_atom": 0.42, "bare_sommerfeld_coefficient_mj_per_k2_and_mole_of_atoms": 1.0, "by_depth_below_the_fermi_level_per_ev_and_atom": {"0.5 eV": 0.5, "1 eV": 0.53, "1.5 eV": 0.44, "2 eV": 0.47, "2.5 eV": 0.54, "3 eV": 0.52, "3.5 eV": 0.54, "4 eV": 0.6, "4.5 eV": 0.67, "5 eV": 0.64, "5.5 eV": 0.51, "6 eV": 0.26, "6.5 eV": 0.11, "7 eV": 0.14, "7.5 eV": 0.13, "8 eV": 0.15}}, "thermodynamics": {"method": "Our harmonic sums over the modes of cells 1 and 2, in r²SCAN without spin, by our plane-wave PAW DFT code, at constant volume and with no part for electrons or spins.", "known_error": "They weren't checked against measurements. They leave out anharmonicity, expansion, the glass transition and the configurational entropy.", "heat_capacity_j_per_g_k": {"100 K": 0.193, "150 K": 0.273, "200 K": 0.323, "250 K": 0.354, "300 K": 0.375, "400 K": 0.398, "500 K": 0.41, "600 K": 0.417}, "vibrational_entropy_at_300_k_j_per_k_and_mole_of_atoms": 25.7, "zero_point_energy_mev_per_atom": 47.7}, "run_times": ["r²SCAN ground state and Kubo–Greenwood sums in our DFT code, 6 runs (100 atoms): 149 to 166 s each on 16 vCPUs (AMD EPYC).", "r²SCAN relaxation, perturbation theory and Allen–Feldman sums in our DFT code, 2 runs (100 atoms): 509 to 529 s each on 16 vCPUs (AMD EPYC)."]}